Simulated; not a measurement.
{"formula": "CaHg4F12", "space_group": "I4/mmm", "property": "band gap", "method": {"name": "HSE06, without phonons or spin–orbit coupling, but for the values that name the coupling", "program": "dft", "known_error": "In our tests HSE06 closed several narrow gaps, of up to 0.3 eV, and an optical one of 0.75 eV. A zero can also be false where the real crystal has a lower symmetry."}, "notes": ["The calculation keeps the crystal's symmetry, so it could miss a gap that needs orbitals or charges to order, or atoms to pair."], "caution": "The crystal's structure or ground state is in some doubt; see the notes after the results.", "structure": {"cell": {"a": 8.616, "c": 8.239}, "sites": [["Ca", "2a", 0, 0, 0], ["Hg", "8f", 0.25, 0.25, 0.25], ["F", "8h", 0.2964, 0.2964, 0], ["F", "16n", 0, 0.2222, 0.1734]], "relaxed_in": "r²SCAN", "starting_structure": "a calculated one from the Alexandria database"}, "values": {"band_gap_eV": 0.0, "band_gap_with_spin_orbit_eV": 0.0}, "ground_state": {"method": "r²SCAN", "program": "dft", "energy_above_hull_meV_per_atom": 63, "band_gap_eV": 0.0, "band_gap_with_spin_orbit_eV": 0.0, "magnetic_order": "none"}, "notes_on_the_results": {"notes": ["When HSE06 is made self-consistent with spin–orbit coupling, there is still no gap.", "The remaining notes are on the crystal's structure and ground state.", "The ground state's Fermi level lies about 0.6 eV below a gap of about 1.8 eV, with 2 holes between them for every 17 atoms.", "By the formula's charges, there are holes on its Hg or its anions, which r²SCAN may spread too far. So the real crystal may have moments or a gap, as most other salts with such holes do in our calculations."]}, "run_times": {"this_property": ["HSE06 single point with band energies (17 atoms, 4×4×4 k-mesh, bands at 4 k-points): 45 s on 16 vCPUs (Intel Xeon).", "r²SCAN+SOC single point with band energies (17 atoms, 5×5×5 k-mesh, with a search for the band edges over many further k-points): 23 s on 16 vCPUs (Intel Xeon).", "HSE06+SOC single point (17 atoms, 4×4×4 k-mesh): 4.5 min on 32 vCPUs (Intel Xeon).", "Together these used 2.7 vCPU-hours."]}}